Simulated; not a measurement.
{"formula": "CuRuF7", "space_group": "Imma", "property": "infrared spectrum", "method": {"name": "r²SCAN, from the harmonic vibrations at Γ and the Born charges, with those charges from Berry phases, and with the electronic permittivity in HSE06", "program": "dft", "known_error": "In our tests of r²SCAN on 200 measured infrared and Raman lines of 41 crystals, half of the frequencies were within 1.6% and nine in ten within 7%, soft ones worst, but no intensity was compared with a measurement; none of those tests was on a magnet."}, "notes": ["In our tests HSE06's electronic permittivity was 5% below the measured one in MnO, and 7 to 25% below PBEsol+U's in four oxides.", "By symmetry, the optical modes are 6Ag + 4B1g + 5B2g + 6B3g, seen in Raman spectra alone; 9B1u + 8B2u + 7B3u, seen in infrared spectra alone; and 6Au, seen in neither.", "Only a few kinds of bond are examined in naming a mode's motion, so it may also stretch others.", "The magnetic order has less symmetry than the atoms, and the modes are averaged over its domains, so any splitting that it causes is left out.", "The lines are at their harmonic, transverse frequencies. Stability away from Γ wasn't calculated. Intensities are areas, averaged over directions and for a mole of the formula as it's written. A relative one has the largest as 100, and is null where symmetry forbids the line. Brackets give the direction of the field that is absorbed. Only the main shares of the kinetic energy are given.", "The remaining notes are on the crystal's structure and ground state.", "r²SCAN can choose the wrong magnetic order, or give one to a crystal that really has none."], "caution": "Some of these results are doubtful; see the notes after them.", "values": {"infrared_active_lines": 24, "strongest_line_cm-1": 590, "its_intensity_km_per_mol": 853, "total_intensity_km_per_mol": 2569, "highest_polar_longitudinal_frequency_cm-1": 747, "lines": [{"frequency_cm-1": 53, "symmetry": "B2u (∥ b)", "relative_intensity": 0, "raman_active": false, "kinetic_energy": "F 45%, Ru 41%"}, {"frequency_cm-1": 57, "symmetry": "B1g", "relative_intensity": null, "raman_active": true, "kinetic_energy": "F 100%"}, {"frequency_cm-1": 63, "symmetry": "B1u (∥ c)", "relative_intensity": 0, "raman_active": false, "kinetic_energy": "F 44%, Ru 40%, Cu 16%"}, {"frequency_cm-1": 67, "symmetry": "B2g", "relative_intensity": null, "raman_active": true, "kinetic_energy": "F 100%"}, {"frequency_cm-1": 71, "symmetry": "Au", "relative_intensity": null, "raman_active": false, "kinetic_energy": "Ru 50%, F 46%"}, {"frequency_cm-1": 83, "symmetry": "B3g", "relative_intensity": null, "raman_active": true, "kinetic_energy": "F 100%"}, {"frequency_cm-1": 91, "symmetry": "Ag", "relative_intensity": null, "raman_active": true, "kinetic_energy": "F 100%"}, {"frequency_cm-1": 114, "symmetry": "B3u (∥ a)", "relative_intensity": 0, "raman_active": false, "kinetic_energy": "Cu 60%, F 29%"}, {"frequency_cm-1": 118, "symmetry": "B1g", "relative_intensity": null, "raman_active": true, "kinetic_energy": "F 100%"}, {"frequency_cm-1": 141, "symmetry": "B3g", "relative_intensity": null, "raman_active": true, "kinetic_energy": "F 100%"}, {"frequency_cm-1": 145, "symmetry": "B3u (∥ a)", "relative_intensity": 4, "raman_active": false, "kinetic_energy": "Cu 81%, F 19%"}, {"frequency_cm-1": 148, "symmetry": "Au", "relative_intensity": null, "raman_active": false, "kinetic_energy": "Cu 84%, F 16%"}, {"frequency_cm-1": 151, "symmetry": "B1u (∥ c)", "relative_intensity": 0, "raman_active": false, "kinetic_energy": "F 63%, Cu 19%, Ru 18%"}, {"frequency_cm-1": 159, "symmetry": "B2g", "relative_intensity": null, "raman_active": true, "kinetic_energy": "F 100%"}, {"frequency_cm-1": 163, "symmetry": "B2u (∥ b)", "relative_intensity": 4, "raman_active": false, "kinetic_energy": "F 54%, Cu 30%, Ru 17%"}, {"frequency_cm-1": 176, "symmetry": "Au", "relative_intensity": null, "raman_active": false, "kinetic_energy": "F 99%"}, {"frequency_cm-1": 194, "symmetry": "B3u (∥ a)", "relative_intensity": 0, "raman_active": false, "kinetic_energy": "F 99%"}, {"frequency_cm-1": 198, "symmetry": "B2u (∥ b)", "relative_intensity": 9, "raman_active": false, "kinetic_energy": "F 85%"}, {"frequency_cm-1": 207, "symmetry": "B1u (∥ c)", "relative_intensity": 6, "raman_active": false, "kinetic_energy": "F 49%, Cu 48%"}, {"frequency_cm-1": 223, "symmetry": "B2u (∥ b)", "relative_intensity": 14, "raman_active": false, "kinetic_energy": "F 79%"}, {"frequency_cm-1": 224, "symmetry": "B1u (∥ c)", "relative_intensity": 0, "raman_active": false, "kinetic_energy": "F 72%, Ru 15%"}, {"frequency_cm-1": 230, "symmetry": "Ag", "relative_intensity": null, "raman_active": true, "kinetic_energy": "F 100%"}, {"frequency_cm-1": 232, "symmetry": "B3g", "relative_intensity": null, "raman_active": true, "kinetic_energy": "F 100%"}, {"frequency_cm-1": 233, "symmetry": "B3u (∥ a)", "relative_intensity": 4, "raman_active": false, "kinetic_energy": "F 84%"}, {"frequency_cm-1": 246, "symmetry": "B1g", "relative_intensity": null, "raman_active": true, "kinetic_energy": "F 100%"}, {"frequency_cm-1": 247, "symmetry": "Au", "relative_intensity": null, "raman_active": false, "kinetic_energy": "F 93%"}, {"frequency_cm-1": 257, "symmetry": "Ag", "relative_intensity": null, "raman_active": true, "kinetic_energy": "F 100%"}, {"frequency_cm-1": 275, "symmetry": "B2u (∥ b)", "relative_intensity": 0, "raman_active": false, "kinetic_energy": "F 64%, Ru 28%"}, {"frequency_cm-1": 277, "symmetry": "B3g", "relative_intensity": null, "raman_active": true, "kinetic_energy": "F 100%"}, {"frequency_cm-1": 278, "symmetry": "B2g", "relative_intensity": null, "raman_active": true, "kinetic_energy": "F 100%"}, {"frequency_cm-1": 284, "symmetry": "B1u (∥ c)", "relative_intensity": 2, "raman_active": false, "kinetic_energy": "F 67%, Ru 24%"}, {"frequency_cm-1": 310, "symmetry": "Ag", "relative_intensity": null, "raman_active": true, "kinetic_energy": "F 100%"}, {"frequency_cm-1": 316, "symmetry": "B1u (∥ c)", "relative_intensity": 7, "raman_active": false, "kinetic_energy": "F 86%"}, {"frequency_cm-1": 319, "symmetry": "B3u (∥ a)", "relative_intensity": 0, "raman_active": false, "kinetic_energy": "F 73%", "motion": "stretches Cu–F"}, {"frequency_cm-1": 320, "symmetry": "B2u (∥ b)", "relative_intensity": 3, "raman_active": false, "kinetic_energy": "F 88%"}, {"frequency_cm-1": 323, "symmetry": "Au", "relative_intensity": null, "raman_active": false, "kinetic_energy": "F 76%", "motion": "stretches Cu–F"}, {"frequency_cm-1": 414, "symmetry": "B1u (∥ c)", "relative_intensity": 2, "raman_active": false, "kinetic_energy": "Cu 68%, F 31%", "motion": "stretches Cu–F"}, {"frequency_cm-1": 505, "symmetry": "B1g", "relative_intensity": null, "raman_active": true, "kinetic_energy": "F 100%", "motion": "stretches Ru–F"}, {"frequency_cm-1": 526, "symmetry": "B2g", "relative_intensity": null, "raman_active": true, "kinetic_energy": "F 100%", "motion": "stretches Cu–F"}, {"frequency_cm-1": 565, "symmetry": "B3g", "relative_intensity": null, "raman_active": true, "kinetic_energy": "F 100%", "motion": "stretches Ru–F"}, {"frequency_cm-1": 586, "symmetry": "Ag", "relative_intensity": null, "raman_active": true, "kinetic_energy": "F 100%", "motion": "stretches Ru–F"}, {"frequency_cm-1": 590, "symmetry": "B3u (∥ a)", "relative_intensity": 100, "raman_active": false, "kinetic_energy": "F 73%, Ru 18%", "motion": "stretches Cu–F and Ru–F"}, {"frequency_cm-1": 594, "symmetry": "Au", "relative_intensity": null, "raman_active": false, "kinetic_energy": "F 71%, Ru 29%", "motion": "stretches Ru–F"}, {"frequency_cm-1": 596, "symmetry": "B2u (∥ b)", "relative_intensity": 88, "raman_active": false, "kinetic_energy": "F 71%, Ru 29%", "motion": "stretches Ru–F"}, {"frequency_cm-1": 604, "symmetry": "B2g", "relative_intensity": null, "raman_active": true, "kinetic_energy": "F 100%", "motion": "stretches Cu–F"}, {"frequency_cm-1": 607, "symmetry": "B1u (∥ c)", "relative_intensity": 12, "raman_active": false, "kinetic_energy": "F 72%, Ru 27%", "motion": "stretches Ru–F"}, {"frequency_cm-1": 615, "symmetry": "B3u (∥ a)", "relative_intensity": 0, "raman_active": false, "kinetic_energy": "F 78%", "motion": "stretches Cu–F"}, {"frequency_cm-1": 655, "symmetry": "B3g", "relative_intensity": null, "raman_active": true, "kinetic_energy": "F 100%", "motion": "stretches Ru–F"}, {"frequency_cm-1": 655, "symmetry": "Ag", "relative_intensity": null, "raman_active": true, "kinetic_energy": "F 100%", "motion": "stretches Ru–F"}, {"frequency_cm-1": 699, "symmetry": "B1u (∥ c)", "relative_intensity": 44, "raman_active": false, "kinetic_energy": "F 71%, Ru 29%", "motion": "stretches Ru–F"}, {"frequency_cm-1": 710, "symmetry": "B2u (∥ b)", "relative_intensity": 0, "raman_active": false, "kinetic_energy": "F 70%, Ru 30%", "motion": "stretches Ru–F"}]}, "structure": {"cell": {"a": 7.013, "b": 11.051, "c": 6.851}, "sites": [["Cu", "4c", 0.25, 0.25, 0.25], ["Ru", "4a", 0, 0, 0], ["F", "4e", 0, 0.25, 0.3334], ["F", "8h", 0, 0.0315, 0.7361], ["F", "16j", 0.1894, 0.1193, 0.0385]], "relaxed_in": "r²SCAN", "starting_structure": "a guess, made by putting other elements into another crystal's structure, and relaxing or resizing it with learned potentials"}, "ground_state": {"method": "r²SCAN", "program": "dft", "energy_above_hull_meV_per_atom": 0, "magnetic_order": "antiferromagnetic"}, "notes_on_the_results": {"notes": ["The second strongest line, at 596 cm⁻¹, is 88% as strong as the strongest, so a small error could make them change places.", "The Born charges, as means over directions and each element's atoms, are 2.37 for Cu, 4.49 for Ru and −0.98 for F. A line's dipole needn't follow from the mean Born charges, since their principal values run from 1.74 to 2.87 for Cu, from 3.67 to 5.46 for Ru and from −2.32 to −0.38 for F.", "The remaining notes are on the crystal's structure and ground state.", "In its magnetic order, a distortion strains the crystal by up to 0.7% and shifts atoms by up to 0.03 Å, which is averaged out in the structure that is given.", "Without a U, the gap in r²SCAN of a compound with moments on an open d shell can be several times too narrow.", "The ground state leaves out spin–orbit coupling, which is strong on Ru, and can change or remove the moments, and with them the order and any gap."]}, "run_times": {"this_property": ["r²SCAN finite-difference Γ-point phonons with their ground state (18 atoms, 96 k-points, spin-polarised): 18 min on 16 vCPUs (Intel Xeon).", "r²SCAN single point with Berry-phase polarisation, 28 runs (18 atoms, 6×6×6 k-mesh, spin-polarised): 25 to 94 s each on 16 vCPUs, summing to 24 min.", "HSE06 single point (18 atoms, 36 k-points, spin-polarised): 66 s on 16 vCPUs (Intel Xeon).", "HSE06 DFPT permittivity and Born charges with their ground state (18 atoms, 36 k-points, further k-points of its own for the field's response, spin-polarised): 9.1 min on 32 vCPUs (AMD EPYC).", "Together these used 16 vCPU-hours."]}}